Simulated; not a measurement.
{"formula": "K2LaSmS4", "space_group": "P2/m", "property": "band gap", "method": {"name": "HSE06, without phonons or spin–orbit coupling", "program": "our DFT code", "known_error": "In our tests on six semiconductors with 4f electrons in the core, HSE06's gap was narrower than the measured one, mostly an edge of absorption, by 0.35 eV on average and by up to 0.6."}, "notes": ["Real 4f levels can lie within the gap, and absorb light below it.", "Coordinates of k are in the reciprocal axes of the conventional cell.", "The remaining notes are on the crystal's structure and ground state.", "Sm is calculated as trivalent, with its 4f electrons held in the core, so their moment and levels are left out. Its PAW file is pslibrary's, regenerated with an added f projector that was set by agreement with VASP.", "Sm's empty 4f level may really lie below the conduction band, and narrow the gap."], "structure": {"cell": {"a": 7.262, "b": 4.19, "c": 7.661, "beta": 108.39}, "sites": [["K", "1a", 0, 0, 0], ["K", "1e", 0.5, 0.5, 0], ["La", "1f", 0, 0.5, 0.5], ["Sm", "1g", 0.5, 0, 0.5], ["S", "2m", 0.2441, 0, 0.7113], ["S", "2n", 0.2702, 0.5, 0.2911]], "relaxed_in": "r²SCAN+rVV10", "starting_structure": "a calculated one from the Alexandria database"}, "values": {"band_gap_eV": 3.28, "gap_type": "indirect, but nearly direct", "valence_top_at": "Γ", "conduction_bottom_at": "zone-boundary point k = (0.5, 0.5, −0.5)", "least_direct_gap_eV": 3.3, "least_direct_gap_at": "Γ"}, "ground_state": {"method": "r²SCAN+rVV10", "program": "our DFT code", "energy_above_hull_meV_per_atom": 4, "band_gap_eV": 2.71, "magnetic_order_without_4f_moments": "none"}, "run_times": {"this_property": ["Our DFT code, HSE06 single point with band energies (8 atoms, 48 k-points, bands at 5 k-points): 1.7 min on 16 vCPUs (Intel Xeon)."]}}